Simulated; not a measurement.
{"material": "Pd₃B on GaP(001)", "family": "metallic compounds on III–V and II–VI semiconductors", "design": {"semiconductor": "GaP", "face": "(001)", "contact": "Pd3B"}, "name": "Pd₃B on GaP(001)", "semiconductor": "GaP", "semiconductor_face": "(001)", "contact": "Pd3B", "contact_structure": "relaxed from COD 1511295", "contact_space_group": "Pnma", "spin": "none, so any magnetic order is left out", "terminating_element": null, "segregated_element": null, "method": "Periodic cells of alternating semiconductor and contact, each with two interfaces and its own orientation of the contact, which takes the strain. The learned potential PET-MAD chose each cell's endings and arrangement. Our DFT code then relaxed all but the semiconductor's middle in r²SCAN (PAW, 480 eV). A barrier joins r²SCAN's Fermi level to the bulk's HSE06 band edges through the electrostatic potential in that middle, with spin–orbit coupling in the valence edge. It and the interface energy are means of the cell's two interfaces. The interface energy is against the bulk semiconductor and the strained contact, whose strain energy is the learned potential's, at the chemical potentials given, and against the pure element for any added atoms. A relaxation has settled once its forces are under 0.12 eV/Å and the next step promises under 0.03 eV, or once they are under 0.35 eV/Å and two steps have gained under 0.03 eV.", "check_against_measurements": {"summary": "This method failed its comparison with measurements on such contacts. Against 47 published barriers of cleanly laid contacts on III–V crystals, nearly all pure metals and two on an antimony-covered face, it was 0.30 eV off (root mean square), and 0.19 eV too low on average. The difference between two contacts on one crystal was 0.22 eV off, which is worse than the 0.17 eV of predicting none, though the difference between two semiconductors under one metal did beat that. These compounds, the ordered alloys and interface energies are unchecked. So these values are this method's, and aren't known to be a real contact's.", "properties": {}}, "notes": ["every interface is clean and at 0 K; the search lets the outer 3 to 4 Å of each crystal mix, which for a reactive metal can take up most or all of the contact, as that may be only 11 Å thick", "the search is short and can miss the lowest arrangement, and the barriers have no image lowering or band bending", "the k-mesh is shifted to leave out the zone's centre, so states at a band's very edge aren't sampled; a negative barrier means that the Fermi level lies in the band, and its size is rough", "VASP supplied the band edges' small steps from the k-mesh to the true extrema, and the spin–orbit shift"], "caution": "Some of these results are doubtful; see the notes after them.", "electron_barrier_eV": 1.36, "hole_barrier_eV": 0.87, "hse06_band_gap_eV": 2.23, "interface_energy_J_per_m2": 0.48, "values_are": "means over the cells", "cells_without_a_result": 0, "barrier_standard_error_eV": 0.1, "barrier_standard_error_is": "from the 0.14 eV by which such a contact's cells usually scatter", "chemical_potentials_against_the_elements_eV": {"Ga": -0.53, "P": -0.53, "Pd": -0.18, "B": -0.55}, "cells": [{"contact_face": "(101)", "contact_strains_percent": [5.2, 1.0], "area_angstrom2": 59.4, "formula": "B12Ga32P34Pd46", "electron_barrier_eV": 1.33, "hole_barrier_eV": 0.91, "interface_energy_J_per_m2": 0.49, "rough_electron_barriers_at_the_semiconductors_upper_and_lower_faces_from_the_field_in_its_middle_eV": [1.28, 1.38], "depth_of_the_deepest_atom_whose_bonding_differs_from_the_bulks_angstrom": 3.9, "k_mesh": [4, 4, 1], "largest_force_eV_per_angstrom": 0.069, "relaxation_settled": true, "thickest_mixed_layer_angstrom": 1.6, "contact_atoms": 58, "contact_atoms_over_3.6_angstrom_from_the_semiconductors": 32, "structure_from_the_learned_potential": {"lattice_angstrom": [[7.707, 0.0, 0.0], [0.0, 7.707, 0.0], [-1.583, -1.785, 35.194]], "species": ["B", "B", "Pd", "Pd", "Pd", "B", "Pd", "B", "Pd", "Pd", "Pd", "Pd", "Pd", "Pd", "Pd", "Pd", "P", "P", "P", "Ga", "Pd", "Ga", "Ga", "Ga", "P", "P", "P", "P", "Ga", "Ga", "Ga", "Ga", "P", "P", "P", "P", "Ga", "Ga", "Ga", "Ga", "P", "P", "P", "P", "Ga", "Ga", "Ga", "Ga", "P", "P", "P", "P", "Ga", "Ga", "Ga", "Ga", "P", "P", "P", "P", "Ga", "Ga", "Ga", "Ga", "P", "P", "P", "P", "Ga", "Ga", "Ga", "Ga", "P", "P", "P", "P", "Ga", "Ga", "Ga", "Ga", "Pd", "P", "P", "Pd", "P", "Pd", "Pd", "Pd", "Pd", "Pd", "Pd", "Pd", "B", "B", "Pd", "Pd", "Pd", "Pd", "B", "B", "Pd", "Pd", "Pd", "Pd", "Pd", "Pd", "Pd", "Pd", "B", "B", "Pd", "Pd", "Pd", "Pd", "B", "B", "Pd", "Pd", "Pd", "Pd", "Pd", "Pd", "Pd", "Pd"], "cartesian_positions_angstrom": [[5.455, 1.578, -14.033], [0.999, 1.596, -13.537], [6.952, 0.194, -13.332], [4.151, 6.791, -13.306], [6.975, 2.952, -13.312], [2.455, 5.434, -13.239], [4.211, 4.081, -13.215], [5.822, 5.39, -12.72], [0.34, 5.43, -12.144], [1.88, 2.979, -12.024], [1.805, 0.182, -11.99], [4.703, 1.589, -12.01], [5.734, 6.775, -11.03], [3.053, 5.517, -10.997], [5.914, 4.06, -10.896], [7.25, 1.51, -10.738], [3.72, 3.256, -10.599], [3.607, 0.126, -10.507], [0.287, 7.029, -10.399], [0.594, 3.628, -10.032], [2.719, 1.83, -8.998], [5.698, 1.912, -8.868], [5.768, 5.75, -8.809], [1.903, 5.911, -8.782], [1.877, 3.767, -7.662], [5.748, 3.837, -7.45], [2.009, 0.118, -7.483], [5.781, 7.693, -7.446], [3.796, 3.86, -6.137], [3.858, -0.009, -6.089], [0.029, 3.834, -6.14], [0.06, 0.019, -6.145], [3.854, 5.781, -4.769], [3.854, 1.927, -4.769], [0.0, 5.781, -4.769], [0.0, 1.927, -4.769], [5.781, 1.927, -3.406], [5.781, 5.781, -3.406], [1.927, 1.927, -3.406], [1.927, 5.781, -3.406], [5.781, 3.854, -2.044], [5.781, 0.0, -2.044], [1.927, 3.854, -2.044], [1.927, 0.0, -2.044], [0.0, 0.0, -0.681], [0.0, 3.854, -0.681], [3.854, 0.0, -0.681], [3.854, 3.854, -0.681], [0.0, 1.927, 0.681], [0.0, 5.781, 0.681], [3.854, 1.927, 0.681], [3.854, 5.781, 0.681], [1.927, 5.781, 2.044], [1.927, 1.927, 2.044], [5.781, 5.781, 2.044], [5.781, 1.927, 2.044], [1.927, 0.0, 3.406], [1.927, 3.854, 3.406], [5.781, 0.0, 3.406], [5.781, 3.854, 3.406], [3.854, 3.854, 4.769], [3.854, 0.0, 4.769], [7.708, 3.854, 4.769], [7.708, 0.0, 4.769], [3.878, 5.785, 6.112], [3.885, 1.92, 6.13], [7.668, 5.784, 6.135], [7.681, 1.922, 6.168], [1.931, 5.82, 7.399], [1.955, 1.901, 7.45], [5.754, 5.788, 7.551], [5.755, 1.893, 7.589], [2.067, 3.892, 8.741], [1.89, 7.696, 8.81], [5.733, 3.853, 8.92], [5.618, 7.668, 8.997], [0.122, 3.937, 9.959], [7.651, 7.602, 10.149], [3.609, 7.4, 10.427], [3.304, 4.398, 10.695], [5.585, 3.862, 11.278], [0.296, 5.852, 11.81], [0.484, 1.459, 11.869], [1.216, 3.654, 12.163], [4.791, 1.993, 12.334], [2.648, 6.1, 12.353], [2.679, 1.104, 12.502], [5.495, 7.47, 12.532], [3.805, 3.709, 13.489], [6.76, 2.276, 13.498], [6.631, 5.091, 13.515], [0.455, 7.501, 13.647], [2.712, 7.384, 14.198], [6.074, 7.359, 14.658], [4.357, 1.129, 14.712], [4.303, 6.117, 14.782], [1.584, 5.056, 14.788], [1.538, 2.302, 14.822], [7.52, 3.771, 15.036], [3.087, 3.65, 15.463], [5.539, 3.612, 15.763], [6.95, 1.091, 16.02], [6.994, 6.083, 16.075], [1.988, 7.521, 16.125], [3.317, 2.247, 17.043], [0.564, 3.644, 17.055], [3.303, 4.988, 17.084], [4.747, 7.481, 17.286], [7.193, 7.501, 17.692], [2.77, 7.508, 18.165], [1.002, 1.17, 18.329], [1.024, 6.134, 18.341], [5.92, 2.25, 18.321], [5.899, 4.993, 18.339], [4.143, 3.599, 18.514], [7.426, 3.626, 18.98], [2.168, 3.638, 19.394], [3.608, 1.179, 19.608], [3.624, 6.127, 19.598], [6.363, 7.485, 19.623], [7.665, 2.274, 20.634], [4.949, 3.633, 20.542], [7.645, 5.004, 20.615], [1.399, 7.489, 20.88]]}, "structure_relaxed_in_r2scan": {"lattice_angstrom": [[7.707, 0.0, 0.0], [0.0, 7.707, 0.0], [-1.657, -1.793, 35.193]], "species": ["B", "B", "Pd", "Pd", "Pd", "B", "Pd", "B", "Pd", "Pd", "Pd", "Pd", "Pd", "Pd", "Pd", "Pd", "P", "P", "P", "Ga", "Pd", "Ga", "Ga", "Ga", "P", "P", "P", "P", "Ga", "Ga", "Ga", "Ga", "P", "P", "P", "P", "Ga", "Ga", "Ga", "Ga", "P", "P", "P", "P", "Ga", "Ga", "Ga", "Ga", "P", "P", "P", "P", "Ga", "Ga", "Ga", "Ga", "P", "P", "P", "P", "Ga", "Ga", "Ga", "Ga", "P", "P", "P", "P", "Ga", "Ga", "Ga", "Ga", "P", "P", "P", "P", "Ga", "Ga", "Ga", "Ga", "Pd", "P", "P", "Pd", "P", "Pd", "Pd", "Pd", "Pd", "Pd", "Pd", "Pd", "B", "B", "Pd", "Pd", "Pd", "Pd", "B", "B", "Pd", "Pd", "Pd", "Pd", "Pd", "Pd", "Pd", "Pd", "B", "B", "Pd", "Pd", "Pd", "Pd", "B", "B", "Pd", "Pd", "Pd", "Pd", "Pd", "Pd", "Pd", "Pd"], "cartesian_positions_angstrom": [[5.549, 1.578, -14.03], [1.106, 1.639, -13.602], [7.07, 0.197, -13.354], [4.324, 6.805, -13.244], [7.076, 2.942, -13.299], [2.9, 5.418, -13.816], [4.35, 4.077, -13.166], [5.975, 5.4, -12.651], [0.445, 5.4, -12.135], [1.969, 2.994, -12.041], [1.924, 0.202, -12.027], [4.869, 1.594, -11.991], [5.978, 6.827, -11.008], [3.471, 5.574, -10.605], [6.059, 4.032, -10.848], [7.4, 1.51, -10.68], [3.786, 3.262, -10.63], [3.674, 0.193, -10.537], [0.503, 7.001, -10.407], [0.702, 3.65, -10.021], [2.725, 1.823, -9.064], [5.68, 1.898, -8.911], [5.389, 5.696, -8.841], [1.987, 5.957, -8.704], [1.831, 3.754, -7.67], [5.705, 3.815, -7.468], [1.988, 0.176, -7.449], [5.749, 7.66, -7.506], [3.769, 3.848, -6.145], [3.859, 0.003, -6.096], [-0.014, 3.839, -6.156], [0.018, 0.013, -6.161], [3.854, 5.781, -4.769], [3.854, 1.927, -4.769], [0.0, 5.781, -4.769], [0.0, 1.927, -4.769], [5.781, 1.927, -3.406], [5.781, 5.781, -3.406], [1.927, 1.927, -3.406], [1.927, 5.781, -3.406], [5.781, 3.854, -2.044], [5.781, 0.0, -2.044], [1.927, 3.854, -2.044], [1.927, 0.0, -2.044], [0.0, 0.0, -0.681], [0.0, 3.854, -0.681], [3.854, 0.0, -0.681], [3.854, 3.854, -0.681], [0.0, 1.927, 0.681], [0.0, 5.781, 0.681], [3.854, 1.927, 0.681], [3.854, 5.781, 0.681], [1.927, 5.781, 2.044], [1.927, 1.927, 2.044], [5.781, 5.781, 2.044], [5.781, 1.927, 2.044], [1.927, 0.0, 3.406], [1.927, 3.854, 3.406], [5.781, 0.0, 3.406], [5.781, 3.854, 3.406], [3.854, 3.854, 4.769], [3.854, 0.0, 4.769], [7.708, 3.854, 4.769], [7.708, 0.0, 4.769], [3.884, 5.789, 6.11], [3.883, 1.922, 6.126], [7.684, 5.785, 6.146], [7.687, 1.926, 6.163], [1.951, 5.82, 7.426], [1.956, 1.913, 7.46], [5.76, 5.799, 7.554], [5.758, 1.908, 7.58], [2.095, 3.882, 8.772], [1.914, 7.712, 8.82], [5.722, 3.863, 8.912], [5.627, 7.688, 8.994], [0.118, 4.072, 9.918], [7.666, 7.625, 10.144], [3.641, 7.394, 10.44], [3.369, 4.361, 10.736], [5.663, 3.756, 11.28], [0.239, 5.826, 11.731], [0.49, 1.434, 11.908], [1.196, 3.621, 12.168], [4.781, 1.932, 12.343], [2.63, 6.087, 12.33], [2.675, 1.088, 12.575], [5.478, 7.434, 12.562], [3.817, 3.672, 13.504], [6.74, 2.277, 13.518], [6.648, 5.068, 13.528], [0.426, 7.474, 13.669], [2.652, 7.246, 14.216], [6.037, 7.326, 14.692], [4.368, 1.083, 14.772], [4.289, 6.07, 14.792], [1.593, 5.073, 14.8], [1.529, 2.319, 14.841], [7.5, 3.785, 15.068], [3.081, 3.652, 15.481], [5.536, 3.594, 15.807], [6.972, 1.066, 16.031], [6.976, 6.057, 16.09], [1.985, 7.544, 16.136], [3.294, 2.25, 17.063], [0.557, 3.635, 17.06], [3.3, 4.977, 17.098], [4.719, 7.467, 17.294], [7.141, 7.494, 17.691], [2.744, 7.496, 18.187], [0.996, 1.163, 18.339], [1.002, 6.143, 18.33], [5.91, 2.238, 18.31], [5.891, 4.985, 18.349], [4.184, 3.6, 18.524], [7.415, 3.621, 18.975], [2.155, 3.628, 19.41], [3.622, 1.169, 19.617], [3.616, 6.113, 19.613], [6.345, 7.482, 19.616], [7.616, 2.247, 20.616], [4.959, 3.611, 20.568], [7.641, 5.013, 20.593], [1.425, 7.482, 20.867]]}}, {"contact_face": "(001)", "contact_strains_percent": [5.4, 1.0], "area_angstrom2": 89.1, "formula": "B24Ga49P54Pd87", "electron_barrier_eV": 1.4, "hole_barrier_eV": 0.84, "interface_energy_J_per_m2": 0.47, "k_mesh": [4, 2, 1], "largest_force_eV_per_angstrom": 0.044, "relaxation_settled": true, "thickest_mixed_layer_angstrom": 3.2, "contact_atoms": 111, "contact_atoms_over_3.6_angstrom_from_the_semiconductors": 65, "structure_from_the_learned_potential": {"lattice_angstrom": [[7.707, 0.0, 0.0], [0.0, 11.561, 0.0], [3.763, -0.476, 39.574]], "species": ["Pd", "Pd", "Pd", "Pd", "Pd", "Pd", "Pd", "Pd", "Pd", "Pd", "Pd", "Pd", "B", "B", "B", "B", "Pd", "Pd", "Pd", "Pd", "Pd", "Pd", "Pd", "Pd", "Pd", "Pd", "P", "Pd", "Pd", "P", "P", "P", "P", "P", "Pd", "Pd", "Ga", "Ga", "Ga", "Ga", "Ga", "Ga", "P", "P", "P", "P", "P", "P", "Ga", "Ga", "Ga", "Ga", "Ga", "Ga", "P", "P", "P", "P", "P", "P", "Ga", "Ga", "Ga", "Ga", "Ga", "Ga", "P", "P", "P", "P", "P", "P", "Ga", "Ga", "Ga", "Ga", "Ga", "Ga", "P", "P", "P", "P", "P", "P", "Ga", "Ga", "Ga", "Ga", "Ga", "Ga", "P", "P", "P", "P", "P", "P", "Ga", "Ga", "Ga", "Ga", "Ga", "Ga", "P", "P", "P", "P", "P", "P", "Ga", "Ga", "Ga", "Ga", "Ga", "Ga", "P", "P", "P", "P", "P", "P", "Ga", "Ga", "Ga", "Ga", "Ga", "Ga", "Pd", "Pd", "Pd", "P", "P", "P", "P", "Pd", "Pd", "Pd", "Pd", "Pd", "Pd", "Pd", "Pd", "Pd", "Pd", "Ga", "P", "B", "P", "B", "B", "Pd", "Pd", "Pd", "Pd", "Pd", "Pd", "B", "Pd", "Pd", "Pd", "Pd", "Pd", "Pd", "B", "B", "B", "B", "Pd", "Pd", "Pd", "Pd", "Pd", "Pd", "Pd", "Pd", "Pd", "Pd", "Pd", "Pd", "B", "B", "B", "B", "Pd", "Pd", "Pd", "Pd", "Pd", "Pd", "Pd", "Pd", "Pd", "Pd", "Pd", "Pd", "B", "B", "B", "B", "Pd", "Pd", "Pd", "Pd", "Pd", "Pd", "Pd", "Pd", "Pd", "Pd", "Pd", "Pd", "B", "B", "B", "B"], "cartesian_positions_angstrom": [[5.389, 2.408, -14.831], [5.359, 8.184, -14.814], [2.888, 9.832, -14.811], [0.145, 9.77, -14.785], [2.936, 3.972, -14.75], [0.164, 4.037, -14.714], [2.88, 1.052, -14.103], [0.135, 1.108, -14.088], [0.174, 6.925, -13.997], [2.896, 6.924, -13.992], [5.374, 11.008, -14.029], [5.372, 5.348, -13.854], [1.542, 2.721, -13.681], [1.581, 8.618, -13.641], [5.578, 1.32, -13.033], [5.116, 7.442, -12.891], [1.688, 4.716, -12.467], [1.466, 10.553, -12.491], [6.556, 9.053, -12.432], [3.802, 8.987, -12.375], [4.096, 2.823, -12.358], [6.866, 2.986, -12.319], [4.045, 0.113, -11.675], [1.632, 1.9, -11.686], [6.855, 0.227, -11.586], [1.289, 7.979, -11.568], [5.299, 4.623, -11.64], [6.493, 6.572, -11.353], [3.776, 6.444, -11.361], [0.955, 5.872, -10.704], [0.029, 9.799, -10.512], [3.886, 9.837, -10.285], [3.726, 1.788, -10.184], [7.503, 1.956, -10.181], [6.992, 4.339, -9.921], [3.712, 4.184, -9.926], [5.837, 9.653, -8.996], [1.925, 9.67, -9.001], [5.283, 5.983, -8.957], [1.78, 1.856, -8.832], [5.621, 1.842, -8.748], [2.2, 5.863, -8.756], [5.805, 3.91, -7.556], [1.956, 3.846, -7.511], [5.762, 7.768, -7.539], [1.952, 7.789, -7.51], [1.877, 11.512, -7.482], [5.766, 11.479, -7.456], [3.825, -0.013, -6.128], [3.872, 3.851, -6.13], [3.861, 7.736, -6.12], [-0.02, -0.005, -6.109], [-0.006, 3.865, -6.136], [-0.001, 7.696, -6.156], [3.854, 1.927, -4.769], [3.854, 5.781, -4.769], [3.854, 9.634, -4.769], [0.0, 1.927, -4.769], [0.0, 5.781, -4.769], [0.0, 9.634, -4.769], [5.781, 9.634, -3.406], [5.781, 1.927, -3.406], [5.781, 5.781, -3.406], [1.927, 9.634, -3.406], [1.927, 1.927, -3.406], [1.927, 5.781, -3.406], [5.781, 0.0, -2.044], [5.781, 3.854, -2.044], [5.781, 7.708, -2.044], [1.927, 0.0, -2.044], [1.927, 3.854, -2.044], [1.927, 7.708, -2.044], [0.0, 7.708, -0.681], [0.0, 0.0, -0.681], [0.0, 3.854, -0.681], [3.854, 7.708, -0.681], [3.854, 0.0, -0.681], [3.854, 3.854, -0.681], [0.0, 9.634, 0.681], [0.0, 1.927, 0.681], [0.0, 5.781, 0.681], [3.854, 9.634, 0.681], [3.854, 1.927, 0.681], [3.854, 5.781, 0.681], [1.927, 5.781, 2.044], [1.927, 9.634, 2.044], [1.927, 1.927, 2.044], [5.781, 5.781, 2.044], [5.781, 9.634, 2.044], [5.781, 1.927, 2.044], [1.927, 7.708, 3.406], [1.927, 0.0, 3.406], [1.927, 3.854, 3.406], [5.781, 7.708, 3.406], [5.781, 0.0, 3.406], [5.781, 3.854, 3.406], [3.854, 3.854, 4.769], [3.854, 7.708, 4.769], [3.854, 0.0, 4.769], [7.708, 3.854, 4.769], [7.708, 7.708, 4.769], [7.708, 0.0, 4.769], [3.875, 5.776, 6.132], [3.796, 9.635, 6.137], [3.879, 1.935, 6.138], [7.724, 5.774, 6.131], [7.685, 9.626, 6.122], [7.725, 1.934, 6.12], [5.746, 9.647, 7.452], [1.938, 1.916, 7.485], [1.947, 5.759, 7.493], [5.823, 1.946, 7.507], [5.809, 5.752, 7.505], [1.869, 9.635, 7.537], [5.746, -0.007, 8.812], [5.664, 7.719, 8.828], [2.101, 3.828, 8.847], [1.831, 0.024, 8.882], [1.848, 7.656, 8.9], [5.982, 3.862, 8.954], [3.807, 0.042, 10.138], [7.544, 7.811, 10.195], [4.014, 3.756, 10.274], [7.605, 0.208, 10.284], [3.77, 7.685, 10.294], [0.38, 3.962, 10.402], [6.278, 5.641, 10.942], [1.339, 6.254, 11.414], [6.698, 2.208, 11.507], [3.666, 9.706, 11.521], [4.085, 1.818, 11.632], [3.894, 5.692, 11.641], [7.439, 9.779, 11.659], [1.852, 1.977, 12.471], [1.748, 8.862, 12.629], [6.967, 7.696, 12.899], [5.441, 9.975, 12.949], [0.386, 4.158, 13.044], [2.999, 11.226, 13.468], [0.234, 11.131, 13.574], [5.522, 5.41, 13.609], [5.233, 1.24, 13.648], [2.727, 5.536, 13.672], [4.501, 7.69, 13.724], [7.424, 1.912, 13.709], [2.294, 3.438, 13.866], [0.396, 6.163, 14.1], [1.801, 9.842, 14.457], [5.217, 10.984, 14.928], [1.471, 1.878, 15.269], [1.447, 7.833, 15.291], [3.847, 3.46, 15.24], [3.845, 9.419, 15.375], [6.629, 3.417, 15.377], [6.611, 9.335, 15.389], [5.182, 5.019, 15.645], [6.642, 0.651, 15.952], [6.663, 6.496, 15.975], [1.369, 4.997, 15.995], [3.931, 6.614, 16.038], [3.881, 0.672, 16.052], [1.383, 10.649, 16.249], [5.241, 2.244, 16.619], [5.312, 8.231, 16.692], [1.453, 1.078, 17.367], [1.468, 6.821, 17.333], [5.271, 4.286, 17.627], [5.272, 10.18, 17.694], [2.8, 2.712, 17.728], [2.789, 8.491, 17.785], [0.076, 2.673, 17.756], [0.052, 8.434, 17.756], [0.02, 11.403, 18.457], [0.066, 5.55, 18.405], [2.796, 11.371, 18.475], [2.807, 5.554, 18.407], [5.288, 1.44, 18.511], [5.293, 7.188, 18.499], [1.427, 3.93, 18.914], [1.38, 9.735, 18.877], [5.29, 10.957, 19.713], [5.283, 5.189, 19.67], [1.449, 1.893, 20.047], [1.434, 7.641, 20.05], [3.921, 3.564, 20.119], [3.931, 9.316, 20.121], [6.647, 3.566, 20.115], [6.659, 9.321, 20.1], [6.65, 0.686, 20.807], [6.659, 6.426, 20.794], [3.922, 0.68, 20.802], [3.919, 6.429, 20.8], [1.432, 10.532, 20.831], [1.436, 4.772, 20.865], [5.287, 2.329, 21.275], [5.3, 8.072, 21.282], [1.469, 1.058, 22.0], [1.431, 6.788, 21.994], [5.289, 4.364, 22.443], [5.298, 10.135, 22.372], [2.816, 2.699, 22.482], [2.8, 8.43, 22.456], [0.086, 2.692, 22.448], [0.059, 8.438, 22.446], [0.091, 11.372, 23.113], [0.069, 5.564, 23.186], [2.814, 11.332, 23.121], [2.788, 5.568, 23.198], [5.294, 1.482, 23.216], [5.288, 7.214, 23.233], [1.427, 3.935, 23.656], [1.428, 9.716, 23.512], [5.229, 10.965, 24.299], [5.291, 5.181, 24.426]]}, "structure_relaxed_in_r2scan": {"lattice_angstrom": [[7.707, 0.0, 0.0], [0.0, 11.561, 0.0], [3.77, -0.496, 39.558]], "species": ["Pd", "Pd", "Pd", "Pd", "Pd", "Pd", "Pd", "Pd", "Pd", "Pd", "Pd", "Pd", "B", "B", "B", "B", "Pd", "Pd", "Pd", "Pd", "Pd", "Pd", "Pd", "Pd", "Pd", "Pd", "P", "Pd", "Pd", "P", "P", "P", "P", "P", "Pd", "Pd", "Ga", "Ga", "Ga", "Ga", "Ga", "Ga", "P", "P", "P", "P", "P", "P", "Ga", "Ga", "Ga", "Ga", "Ga", "Ga", "P", "P", "P", "P", "P", "P", "Ga", "Ga", "Ga", "Ga", "Ga", "Ga", "P", "P", "P", "P", "P", "P", "Ga", "Ga", "Ga", "Ga", "Ga", "Ga", "P", "P", "P", "P", "P", "P", "Ga", "Ga", "Ga", "Ga", "Ga", "Ga", "P", "P", "P", "P", "P", "P", "Ga", "Ga", "Ga", "Ga", "Ga", "Ga", "P", "P", "P", "P", "P", "P", "Ga", "Ga", "Ga", "Ga", "Ga", "Ga", "P", "P", "P", "P", "P", "P", "Ga", "Ga", "Ga", "Ga", "Ga", "Ga", "Pd", "Pd", "Pd", "P", "P", "P", "P", "Pd", "Pd", "Pd", "Pd", "Pd", "Pd", "Pd", "Pd", "Pd", "Pd", "Ga", "P", "B", "P", "B", "B", "Pd", "Pd", "Pd", "Pd", "Pd", "Pd", "B", "Pd", "Pd", "Pd", "Pd", "Pd", "Pd", "B", "B", "B", "B", "Pd", "Pd", "Pd", "Pd", "Pd", "Pd", "Pd", "Pd", "Pd", "Pd", "Pd", "Pd", "B", "B", "B", "B", "Pd", "Pd", "Pd", "Pd", "Pd", "Pd", "Pd", "Pd", "Pd", "Pd", "Pd", "Pd", "B", "B", "B", "B", "Pd", "Pd", "Pd", "Pd", "Pd", "Pd", "Pd", "Pd", "Pd", "Pd", "Pd", "Pd", "B", "B", "B", "B"], "cartesian_positions_angstrom": [[5.377, 2.403, -14.832], [5.335, 8.15, -14.844], [2.874, 9.835, -14.853], [0.111, 9.788, -14.823], [2.914, 4.01, -14.743], [0.141, 4.051, -14.727], [2.888, 1.067, -14.118], [0.128, 1.1, -14.095], [0.149, 6.953, -13.995], [2.859, 6.939, -14.044], [5.357, 11.008, -14.041], [5.339, 5.349, -13.844], [1.528, 2.721, -13.712], [1.542, 8.632, -13.699], [5.524, 1.315, -13.024], [5.173, 7.471, -12.908], [1.646, 4.742, -12.474], [1.461, 10.564, -12.573], [6.574, 9.076, -12.436], [3.837, 9.025, -12.461], [4.071, 2.845, -12.363], [6.838, 2.967, -12.349], [3.984, 0.144, -11.671], [1.606, 1.902, -11.743], [6.856, 0.213, -11.621], [1.338, 8.051, -11.589], [5.347, 4.616, -11.616], [6.54, 6.571, -11.391], [3.819, 6.449, -11.478], [1.038, 5.989, -10.704], [0.027, 9.8, -10.474], [3.873, 9.81, -10.321], [3.714, 1.835, -10.157], [7.521, 1.945, -10.176], [7.199, 4.356, -9.999], [3.72, 4.246, -9.929], [5.836, 9.631, -9.011], [1.914, 9.667, -9.004], [5.402, 5.891, -8.967], [1.772, 1.853, -8.826], [5.646, 1.843, -8.762], [2.22, 5.858, -8.725], [5.791, 3.89, -7.536], [1.941, 3.835, -7.501], [5.775, 7.734, -7.566], [1.957, 7.792, -7.497], [1.882, 11.505, -7.482], [5.756, 11.469, -7.475], [3.827, -0.016, -6.136], [3.868, 3.846, -6.123], [3.877, 7.734, -6.132], [-0.03, -0.01, -6.122], [-0.015, 3.864, -6.131], [-0.002, 7.695, -6.16], [3.854, 1.927, -4.769], [3.854, 5.781, -4.769], [3.854, 9.634, -4.769], [0.0, 1.927, -4.769], [0.0, 5.781, -4.769], [0.0, 9.634, -4.769], [5.781, 9.634, -3.406], [5.781, 1.927, -3.406], [5.781, 5.781, -3.406], [1.927, 9.634, -3.406], [1.927, 1.927, -3.406], [1.927, 5.781, -3.406], [5.781, 0.0, -2.044], [5.781, 3.854, -2.044], [5.781, 7.708, -2.044], [1.927, 0.0, -2.044], [1.927, 3.854, -2.044], [1.927, 7.708, -2.044], [0.0, 7.708, -0.681], [0.0, 0.0, -0.681], [0.0, 3.854, -0.681], [3.854, 7.708, -0.681], [3.854, 0.0, -0.681], [3.854, 3.854, -0.681], [0.0, 9.634, 0.681], [0.0, 1.927, 0.681], [0.0, 5.781, 0.681], [3.854, 9.634, 0.681], [3.854, 1.927, 0.681], [3.854, 5.781, 0.681], [1.927, 5.781, 2.044], [1.927, 9.634, 2.044], [1.927, 1.927, 2.044], [5.781, 5.781, 2.044], [5.781, 9.634, 2.044], [5.781, 1.927, 2.044], [1.927, 7.708, 3.406], [1.927, 0.0, 3.406], [1.927, 3.854, 3.406], [5.781, 7.708, 3.406], [5.781, 0.0, 3.406], [5.781, 3.854, 3.406], [3.854, 3.854, 4.769], [3.854, 7.708, 4.769], [3.854, 0.0, 4.769], [7.708, 3.854, 4.769], [7.708, 7.708, 4.769], [7.708, 0.0, 4.769], [3.877, 5.777, 6.133], [3.801, 9.632, 6.139], [3.884, 1.928, 6.144], [7.731, 5.775, 6.131], [7.701, 9.626, 6.129], [7.721, 1.928, 6.128], [5.755, 9.656, 7.444], [1.94, 1.898, 7.482], [1.953, 5.747, 7.495], [5.821, 1.947, 7.527], [5.814, 5.744, 7.502], [1.879, 9.626, 7.551], [5.76, -0.016, 8.826], [5.698, 7.727, 8.811], [2.1, 3.813, 8.845], [1.851, 0.006, 8.892], [1.859, 7.63, 8.914], [5.978, 3.873, 8.956], [3.821, 0.028, 10.168], [7.546, 7.789, 10.225], [4.013, 3.724, 10.276], [7.633, 0.193, 10.286], [3.815, 7.675, 10.262], [0.399, 3.864, 10.418], [6.332, 5.579, 10.962], [1.419, 6.197, 11.269], [6.712, 2.164, 11.531], [3.669, 9.67, 11.54], [4.082, 1.806, 11.66], [3.912, 5.683, 11.62], [7.507, 9.738, 11.684], [1.89, 2.106, 12.596], [1.816, 8.799, 12.754], [6.987, 7.664, 12.887], [5.477, 10.017, 12.948], [0.292, 4.269, 13.031], [3.035, 11.252, 13.495], [0.274, 11.104, 13.602], [5.458, 5.445, 13.593], [5.23, 1.314, 13.705], [2.677, 5.71, 13.66], [4.462, 7.742, 13.676], [7.464, 1.905, 13.698], [2.06, 3.576, 14.126], [0.42, 6.228, 14.205], [1.845, 9.88, 14.518], [5.225, 11.007, 14.93], [1.465, 1.768, 15.319], [1.447, 7.848, 15.426], [3.839, 3.464, 15.167], [3.855, 9.429, 15.396], [6.551, 3.374, 15.347], [6.596, 9.323, 15.387], [5.148, 5.023, 15.631], [6.634, 0.61, 16.008], [6.669, 6.465, 15.998], [1.333, 4.7, 15.864], [3.937, 6.649, 16.027], [3.89, 0.671, 16.085], [1.379, 10.618, 16.316], [5.204, 2.259, 16.634], [5.346, 8.236, 16.711], [1.437, 1.083, 17.4], [1.423, 6.959, 17.575], [5.26, 4.317, 17.62], [5.272, 10.215, 17.723], [2.805, 2.725, 17.714], [2.804, 8.538, 17.817], [0.063, 2.703, 17.736], [0.003, 8.502, 17.772], [0.011, 11.434, 18.489], [0.059, 5.554, 18.375], [2.79, 11.401, 18.5], [2.779, 5.56, 18.336], [5.286, 1.492, 18.527], [5.274, 7.237, 18.516], [1.419, 3.932, 18.892], [1.375, 9.747, 18.913], [5.274, 10.988, 19.716], [5.277, 5.21, 19.649], [1.433, 1.89, 20.041], [1.412, 7.632, 20.017], [3.914, 3.585, 20.098], [3.92, 9.34, 20.141], [6.64, 3.572, 20.107], [6.641, 9.338, 20.117], [6.632, 0.708, 20.819], [6.645, 6.424, 20.782], [3.913, 0.702, 20.806], [3.89, 6.424, 20.765], [1.423, 10.531, 20.842], [1.434, 4.752, 20.832], [5.265, 2.368, 21.288], [5.281, 8.082, 21.254], [1.45, 1.072, 21.997], [1.425, 6.764, 21.959], [5.28, 4.394, 22.423], [5.284, 10.19, 22.371], [2.807, 2.718, 22.46], [2.784, 8.428, 22.431], [0.082, 2.718, 22.448], [0.064, 8.441, 22.419], [0.077, 11.38, 23.099], [0.071, 5.551, 23.148], [2.798, 11.363, 23.115], [2.788, 5.571, 23.174], [5.281, 1.518, 23.212], [5.271, 7.24, 23.184], [1.448, 3.934, 23.682], [1.428, 9.716, 23.496], [5.236, 10.967, 24.301], [5.251, 5.187, 24.404]]}}], "notes_on_the_results": {"notes": ["in cell 2 the two interfaces together are rich in the semiconductor's anions, as the search could choose among a face's endings and add atoms; a real contact with fewer to draw on could have another barrier", "the chemical potentials given are in the middle of the range that the two crystals allow; the search could add or remove atoms at those, as if from a reservoir, and the interface energy includes what that gained; had the two crystals been their only source, with pure elements left over, the same cells would give about 0.9 J/m², or less if those elements reacted in turn", "in all of its cells the two crystals have mixed, so the interface isn't abrupt: the barrier there is that of the mixed layer found, and not of the contact's own crystal and face, and the interface energy includes the heat of that reaction, as far as this thin cell and short search let it go"]}, "run_times": ["structure search with the learned potential PET-MAD, 3 runs (124 to 259 atoms): 981 to 1,414 s each on 16 vCPUs (AMD EPYC).", "r²SCAN relaxation in our DFT code, 2 runs (124 to 214 atoms): 178 to 585 s each on 16 vCPUs (AMD EPYC, Intel Xeon).", "r²SCAN single point in our DFT code (124 atoms): 710 s on 16 vCPUs (Intel Xeon).", "r²SCAN single point in our DFT code (214 atoms): 229 s on 60 vCPUs (Intel Xeon)."]}